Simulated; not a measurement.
{"material": "amorphous As₁₇Ge₆Se₅₆Te₂₁", "family": "selector and phase-change alloys", "design": {"base": "Se", "second": "Te", "second_percent": 21, "third": "Ge", "third_percent": 6, "fourth": "As", "fourth_percent": 17}, "nominal_atomic_percent": {"As": 17.0, "Ge": 6.0, "Se": 56.0, "Te": 21.0}, "method": "One cell of this glass, which learned potentials quenched from the melt and DFT then relaxed. One cell's values scatter about the glass's. The melts were cooled under a load, which was chosen to bring six trial glasses near their measured densities. So fast a quench leaves more disorder than a real glass has, and the composition may really crystallise or unmix. VASP then calculated the cells in r²SCAN+rVV10 at one k-point, without spin. A cell counts as relaxed if no force is over 0.15 eV/Å. A learned potential proposes how the ions follow a strain or a field, and directions in which it slides are pinned. That can leave one cell's modulus a fifth too high. The moduli are Voigt's averages, an upper bound. Neighbours are counted within 0.4 Å of the sum of their covalent radii but not across four-membered rings, and their means are over the atoms. The mean bond length averages each kind of bond's median. The formation energy is from the elements' crystals and molecules, whose runs had their own cutoff and k-meshes, with no correction. The electrons' responses are plain r²SCAN's. The spectrum is of independent electrons on a finer mesh, with the empty bands raised by HSE06's shift. Tauc's line is fitted where α is 100,000 to 400,000 per cm. The index is at 1550 nm, from that spectrum alone. The index leaves out the defects' absorption, below the Tauc gap or under 0.25 eV in r²SCAN. A nearly gapless cell's index can be a fifth from the others'.", "check_against_measurements": {"summary": "Against measurements on chalcogenide films and glasses, this method's mean error, and its root-mean-square error in a change, were: density 3% low and 4% (32 cases, and 1 with no value); Young's modulus 14% low and 20% (32 cases); index 7% high and 11% (18 cases); dielectric constant κ 4% high and 24% (8 cases, and 2 with no value); Tauc gap 22% low and 29% (27 cases). Over amorphous materials of all sorts, they were 1% high and 2% for 50 bond lengths, and 1% high and 13% for 53 coordination numbers. Between like materials the Tauc gap did no better than predicting no change. There were too few cases to judge dielectric constant κ. No formation energy or thermal conductivity was compared.", "properties": {"density": {"bar": "met", "least_change_taken_as_resolved": "10%"}, "Young's modulus": {"bar": "missed, with an error in a change of 20%, against a bar of 13% and 44% for predicting no change", "least_change_taken_as_resolved": "22%"}, "refractive index": {"bar": "missed, with an error in a change of 11%, against a bar of 3.5% and 22% for predicting no change", "least_change_taken_as_resolved": "13%"}, "mean bond length": {"bar": "missed, with an error in a change of 2.7% among films, against a bar of 2% and 22% for predicting no change", "least_change_taken_as_resolved": "4%"}, "mean coordination number": {"bar": "missed, with an error in a change of 13% (15% among films), against a bar of 10% and 69% for predicting no change", "least_change_taken_as_resolved": "17%"}}, "failed": {"Tauc gap, between like materials": "an error in a change of 29%, against a bar of 9% and 24% for predicting no change"}}, "atoms_in_the_cell": {"As": 16, "Ge": 6, "Se": 54, "Te": 20}, "density_g_per_cm3": 4.691, "youngs_modulus_gpa": 14.556, "mean_coordination": 2.312, "mean_bond_length_angstrom": 2.476, "formation_energy_ev_per_atom": -0.016, "bulk_modulus_gpa": 13.524, "shear_modulus_gpa": 5.511, "failures": [], "structure_from_the_learned_potential": {"cubic_cell_side_angstrom": 14.446, "positions_angstrom": {"As": [[7.404, 12.6, 0.895], [3.988, 5.021, 3.342], [9.246, 3.518, 0.284], [4.966, 5.497, 6.441], [8.824, 3.708, 11.056], [10.14, 11.195, 14.098], [1.213, 1.352, 12.139], [2.787, 8.908, 14.23], [6.217, 0.257, 6.58], [2.572, 14.07, 6.286], [12.801, 11.653, 10.004], [9.611, 13.088, 10.692], [2.85, 4.256, 12.713], [0.607, 14.137, 4.778], [7.594, 4.429, 4.239], [7.872, 9.316, 5.854]], "Ge": [[14.241, 4.445, 10.31], [11.469, 14.09, 7.89], [10.308, 2.304, 5.801], [9.859, 7.118, 3.633], [1.304, 0.03, 1.723], [4.052, 12.555, 0.2]], "Se": [[8.884, 5.208, 9.135], [7.743, 11.706, 5.701], [3.379, 8.457, 2.089], [1.51, 5.75, 11.334], [10.895, 1.562, 9.186], [6.485, 3.256, 11.289], [11.655, 3.415, 0.151], [3.176, 0.324, 0.29], [12.138, 6.622, 3.012], [5.063, 2.933, 2.731], [3.066, 4.338, 5.454], [8.8, 1.374, 13.641], [0.916, 8.013, 6.757], [1.963, 1.303, 7.81], [5.082, 9.319, 13.584], [5.409, 12.069, 2.109], [9.041, 2.136, 7.843], [11.915, 4.023, 5.79], [9.487, 9.443, 4.025], [11.073, 9.053, 0.043], [2.04, 4.878, 1.938], [5.086, 1.478, 8.326], [0.422, 11.374, 11.202], [6.018, 8.529, 4.464], [13.618, 13.322, 8.416], [2.104, 11.212, 14.407], [3.55, 12.771, 9.478], [11.393, 0.177, 5.571], [13.864, 2.147, 10.759], [4.77, 5.159, 8.81], [8.175, 10.333, 0.712], [9.882, 12.397, 8.424], [6.546, 3.663, 6.236], [1.149, 3.019, 13.903], [9.025, 5.956, 5.497], [5.334, 12.732, 12.609], [3.189, 2.412, 11.212], [13.061, 8.83, 13.153], [13.97, 14.266, 0.116], [1.444, 12.547, 3.129], [4.957, 9.056, 8.164], [8.986, 6.447, 1.522], [6.553, 1.069, 14.39], [8.961, 5.237, 12.894], [11.824, 13.098, 11.674], [8.779, 13.363, 2.801], [1.012, 9.784, 9.536], [4.425, 0.375, 4.972], [0.443, 4.641, 7.981], [11.972, 9.578, 7.126], [12.207, 5.588, 10.965], [12.455, 9.848, 4.826], [8.772, 2.306, 3.985], [0.957, 1.655, 3.408]], "Te": [[6.647, 0.906, 10.27], [11.025, 12.312, 2.258], [5.843, 3.533, 0.324], [11.997, 4.08, 2.88], [14.14, 2.481, 6.836], [11.807, 0.436, 1.249], [1.289, 7.21, 2.783], [12.968, 7.25, 7.306], [4.36, 10.844, 11.18], [4.105, 9.66, 5.816], [8.615, 10.724, 11.535], [6.121, 12.306, 7.731], [10.181, 8.722, 10.479], [7.817, 7.412, 9.717], [2.08, 11.48, 7.815], [0.594, 9.885, 4.921], [6.437, 6.787, 1.477], [12.785, 6.276, 13.341], [6.535, 7.117, 13.102], [3.43, 7.31, 9.32]]}}, "structure_relaxed_by_dft": {"cubic_cell_side_angstrom": 14.408, "positions_angstrom": {"As": [[7.731, 12.071, 0.615], [3.866, 4.998, 3.055], [9.465, 3.373, 0.194], [4.658, 5.411, 6.22], [8.673, 3.759, 11.025], [10.65, 10.621, 14.128], [1.08, 1.231, 11.988], [2.903, 8.906, 14.074], [6.0, 0.503, 6.294], [2.479, 13.747, 6.149], [12.468, 11.811, 10.157], [9.263, 13.201, 10.52], [2.805, 4.075, 12.587], [0.483, 13.878, 4.638], [7.507, 4.424, 4.009], [7.769, 9.547, 5.847]], "Ge": [[14.12, 4.374, 10.21], [11.347, 14.093, 7.827], [10.11, 2.225, 5.689], [9.821, 7.266, 3.681], [1.227, 14.321, 1.544], [4.251, 12.544, 0.074]], "Se": [[8.796, 5.438, 9.242], [7.677, 11.956, 5.625], [3.477, 8.659, 2.02], [1.388, 5.675, 11.303], [10.657, 1.628, 9.037], [6.282, 3.312, 11.26], [11.858, 3.128, 0.058], [3.211, 0.27, 0.273], [12.198, 6.893, 3.632], [4.87, 2.891, 2.442], [2.868, 4.218, 5.116], [8.763, 1.363, 13.366], [1.184, 8.159, 6.904], [1.857, 1.08, 7.674], [5.092, 9.084, 13.075], [5.67, 11.759, 1.843], [8.794, 2.138, 7.673], [11.732, 3.978, 5.933], [9.446, 9.587, 4.099], [12.312, 9.169, 0.747], [1.992, 5.067, 1.541], [4.84, 1.482, 8.204], [14.361, 11.6, 11.645], [5.854, 8.836, 4.527], [13.469, 13.402, 8.547], [2.319, 11.246, 14.039], [2.853, 13.051, 9.733], [11.304, 0.145, 5.484], [13.594, 2.131, 10.778], [4.357, 4.785, 8.52], [8.583, 9.815, 0.667], [9.869, 12.29, 8.402], [6.377, 3.68, 6.015], [1.133, 2.848, 13.813], [8.764, 6.004, 5.373], [5.54, 13.107, 12.509], [2.984, 2.325, 10.955], [13.536, 8.389, 13.332], [13.85, 14.193, 14.309], [1.338, 12.369, 2.912], [5.373, 8.571, 8.437], [9.179, 6.574, 1.483], [6.87, 1.056, 0.285], [9.036, 5.111, 12.939], [11.385, 13.342, 11.687], [8.933, 13.014, 2.567], [0.865, 9.8, 10.477], [4.164, 0.324, 4.76], [0.436, 4.469, 7.886], [12.356, 9.761, 7.394], [12.113, 5.605, 10.814], [12.7, 10.121, 5.1], [8.772, 2.324, 3.755], [0.834, 1.465, 3.295]], "Te": [[6.627, 1.034, 10.015], [11.248, 12.127, 1.99], [5.491, 3.231, 14.308], [12.148, 4.391, 3.397], [14.07, 2.294, 6.796], [11.765, 0.568, 1.12], [1.369, 7.348, 2.601], [13.244, 7.36, 7.443], [4.634, 11.505, 10.785], [4.269, 9.655, 6.379], [8.277, 10.925, 11.486], [6.236, 12.672, 7.657], [10.339, 9.073, 11.375], [8.178, 7.738, 10.04], [1.89, 11.081, 8.429], [0.843, 9.819, 4.86], [6.601, 6.963, 1.737], [12.629, 5.94, 13.269], [5.805, 6.688, 13.542], [3.593, 7.028, 9.501]]}}, "run_times": ["melt and quench on a learned NEP in LAMMPS, and an anneal on PET-MAD-S 1.6, 6 runs (96 to 104 atoms): 880 to 1,081 s each on 4 vCPUs (AMD EPYC).", "r²SCAN+rVV10 relaxation in VASP, 6 runs (96 to 104 atoms): 1,022 to 2,122 s each on 16 vCPUs (AMD EPYC).", "r²SCAN response to a field in VASP, 2 runs (96 atoms): 2,512 to 2,658 s each on 16 vCPUs (AMD EPYC).", "r²SCAN+rVV10 force constants in VASP, 2 runs (96 atoms): 553 to 613 s each on 16 vCPUs (AMD EPYC).", "r²SCAN+rVV10 elastic constants in VASP, 6 runs (96 to 104 atoms): 813 to 1,648 s each on 16 vCPUs (AMD EPYC, Intel Xeon).", "HSE06 levels in VASP, 4 runs (96 to 104 atoms): 164 to 325 s each on 16 vCPUs (AMD EPYC, Intel Xeon).", "r²SCAN optical spectrum in VASP, 4 runs (96 to 104 atoms): 478 to 1,104 s each on 16 vCPUs (AMD EPYC, Intel Xeon).", "r²SCAN response to a field in VASP, with no result, 2 runs: 160 to 8,239 s each on 16 vCPUs (AMD EPYC)."]}